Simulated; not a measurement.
{"property": "capture of carriers at a defect's level", "host": "wurtzite AlN", "formula": "AlN", "space_group": "P6_3mc", "defect": "Zr on a site of Al next to a vacancy of Al", "symbol": "Zr_Al–v_Al", "level": "(+2/+1)", "series": ["Capture at the levels of Zr_Al–v_Al in wurtzite AlN", "Capture at the (+2/+1) level of Zr_Al in wurtzite AlN, alone and with a neighbouring defect", "Capture at the (+2/+1) level of v_Al in wurtzite AlN, alone and with a neighbouring defect"], "method": "Every value is calculated by DFT, and not measured, in our plane-wave PAW DFT code. Each is under its method's name: the screened hybrid HSE06; DD-r²SCAN, which is r²SCAN with a share of 1/ε∞ = 0.236 of unscreened exact exchange; the middle-range hybrid HISS; or plain r²SCAN, whose gap is too narrow. The cell has 160 sites, on r²SCAN's lattice, with one mean-value k-point and smooth cutoffs centred on 480 eV (HSE06 and HISS) and 510 eV (DD-r²SCAN and r²SCAN). Each charge's start came from a search of many sites, shapes and spins in r²SCAN and HSE06, on an earlier build. HSE06 relaxed those starts. To find two states that a downhill path joins, one charge's structure is then given the other charge and relaxed. Each method relaxed both states at those spins, and followed each along the line through the minima, with closed shells kept unpolarised. Lower electronic states were searched for at both minima's structures, and not at the other points. The points take a looser SCF tolerance than the default, which moved a test's energy by under 0.2 meV. Where the carrier leaves its orbital on the defect, the difference of the two curves is extended as a straight line. Levels have Kumagai and Oba's correction (Phys. Rev. B 89, 195205), and count from that method's own band edges. The ions beyond the cell are added, as a second vibration that a point charge displaces, to the relaxation energies, Huang–Rhys factors, light, barriers and cross-sections. Cross-sections follow Alkauskas, Yan and Van de Walle (Phys. Rev. B 90, 075202), on each method's anharmonic curves. All take HSE06's electron–phonon coupling with the bands within 26 meV of the edge, uncorrected for the cell's charge, and a point charge's Sommerfeld factor at HSE06's harmonic mean mass. That analysis is by our own code. There is no spin–orbit coupling, dispersion term, vibrational entropy or narrowing of the gap by vibrations.", "lab_check": {"result": "This kind missed most of the marks that were set before it was compared with measurements. Only its levels passed. The figures are HSE06's, mostly for Si, Ge and GaN, and no gate oxide or silicon nitride was checked.", "levels": "Passed in HSE06 and DD-r²SCAN, and missed in the other two. 55 of 57 were found, and missed by 0.13 eV on average (10% of the gap), and by up to 0.67. DD-r²SCAN's missed by 0.13, HISS's by 0.18 and r²SCAN's by 0.28. Differences within a host missed by 0.14 eV, which is 90% of their mean size, though those over 0.2 eV had the right sign in 93% of pairs. The only three in oxides (Ga₂O₃ and ZnO) were all about 0.4 eV too shallow (34 to 71% of their depth). HSE06's gaps of GaN and AlN are 8% too narrow, and the other hybrids' 5 to 16% too wide. Oxides' gaps may be further off.", "relaxation_energies": "Missed. 20 were too large by 0.17 eV on average (53% of the measured mean), as an offset and not a factor, and the other hybrids' were larger still. In GaN about 0.07 eV of that comes from how the measured ones are defined. Changes within a host were good to 28%, and those over 0.1 eV had the right sign in 96% of pairs. Ten phonon energies were 37% too low, largely as they leave out the ions beyond the cell.", "light": "Missed. All 16 energies were too low, by 0.45 eV on average (17%; DD-r²SCAN's missed by 12% and HISS's by 11%) and by up to 1.3 in ZnO, though changes over 0.2 eV within a host all had the right sign. Ten widths in GaN were within 11% on average, but their order was unreliable.", "cross_sections": "Missed badly. 30 of 44 got a value. The 16 that release under three times their relaxation energy were off by a median factor of 10, and by up to 10⁵. The other 14 were off by a median factor of about 6,000, and by up to 10¹⁰ or more, nearly all too low, as were all 7 at attractive centres.", "barriers": "Missed. The cross-sections' own had a value for only 11, which missed by 0.02 eV on average, or as much as their size. Of the 16 classical barriers on the curves, 8 were under 0.1 eV, and the rest were 0.12 to 2.3 eV. So a high barrier or a small cross-section here doesn't show that the real capture is slow."}, "known_error": "A random sample, of 69 levels of 25 defects, was repeated in HSE06 in a cell about twice as large, at one k-point. In gaps over 2 eV the levels moved by 0.3% of the gap on average, the relaxation energies by 1.5% of their mean and the barriers by 5% of theirs. In narrower gaps those were 1.3%, 7% and 27%, the last mostly in a few cases. Cross-sections typically moved under twofold, but at worst by over 10⁵ (in Ge). By the later, fuller set of those repeats, about one in nine distances between the minima, and one in seven Huang–Rhys factors, moved by 10% or more. Searching 26 crossings in all coordinates changed their barriers by about 20% of their mean, and lowered 5 by over 0.1 eV. In a small cell, VASP's HSE06 repeated 172 sums of the two relaxation energies to 0.3% of their mean in the wider gaps, and to 0.5% in the narrower. In one more it ended in another electronic state, and was 55% higher. A barrier that rests on an extended curve is rough. Searching 61 defects again, with three times the random moves, found a lower state at 7 of their 183 stable charges (4%).", "definitions": "Q is the mass-weighted distance along the straight line from the higher charge's minimum (x = 0) to the lower's (x = 1). A charge's relaxation energy is its energy at the other's structure above its own minimum. Its phonon energy is from the cell's curvature along Q about that minimum, and its Huang–Rhys factor counts the phonons in its relaxation. A barrier on the curves is the least classical energy at which the two states meet, with the carrier at its band's edge. Tunnelling or a crossing off the line can make a real activation energy far lower, and a repulsive centre's field adds to it. Marcus's is (released − λ)²/4λ, for the mean relaxation energy λ, where the two are within twofold. A capture is inverted if it releases more than the final charge's relaxation energy. Light's energies are vertical ones, between the level and that band's edge. They're given where they lie in the gap and both charges keep the carrier on the defect, and don't show that it glows. A width is at half height, for a Gaussian. It takes one vibration along the line for all those in the cell, and so is narrower than they would give wherever soft and stiff ones both take part. A cross-section is for direct capture by many phonons alone, into one final structure, and is the coefficient over √(3kT/m), with the density-of-states mass. It leaves out capture through excited or hydrogen-like states, other vibrations, Auger capture and light, so a real one can be far larger. The carrier is taken to be in its band, though many oxides trap holes by themselves. A host's atom between the sites, with an empty site beside it, has sometimes just swung aside by about 1 Å, with its bonds whole. A small v is a vacancy.", "notes_with_values_in_HSE06_unless_they_name_another_method": ["Some of these results are doubtful; see the notes after them."], "band_gap_eV": {"HSE06": 5.59, "DD-r²SCAN": 6.65, "HISS": 6.62, "r²SCAN": 4.91}, "level_above_valence_band_eV": {"HSE06": 0.11, "DD-r²SCAN": 0.65, "HISS": 0.62, "r²SCAN": -0.42}, "distance_between_the_minima_u½Å": {"HSE06": 1.57, "DD-r²SCAN": 1.64, "HISS": 1.76, "r²SCAN": 1.21}, "longest_move_of_an_atom_Å": {"HSE06": 0.15, "DD-r²SCAN": 0.14, "HISS": 0.15, "r²SCAN": 0.14}, "part_of_each_relaxation_energy_from_ions_beyond_the_cell_eV": 0.2, "states": [{"charge": 2, "net_spin_μB": 2, "structure_in_HSE06": "One Zr lies on a 4-fold site of Al, with 5 N at 2.02 to 2.91 Å. A 4-fold site of Al is empty, 3.12 Å from the Zr."}, {"charge": 1, "net_spin_μB": 3, "structure_in_HSE06": "One Zr lies on a 4-fold site of Al, with 4 N at 1.97 to 2.06 Å. A 4-fold site of Al is empty, 3.01 Å from the Zr."}], "electron_capture": {"reaction": "Zr_Al–v_Al(+2) + e⁻ → Zr_Al–v_Al(+1)", "centre": "attractive", "energy_released_eV": {"HSE06": 5.49, "DD-r²SCAN": 6.0, "HISS": 6.0, "r²SCAN": 5.33}}, "hole_capture": {"reaction": "Zr_Al–v_Al(+1) + h⁺ → Zr_Al–v_Al(+2)", "centre": "repulsive", "energy_released_eV": {"HSE06": 0.11, "DD-r²SCAN": 0.65, "HISS": 0.62, "r²SCAN": -0.42}}, "agreement_between_methods": {"the_level_lies": {"in the gap's lower half": "HSE06, DD-r²SCAN and HISS", "outside the gap": "r²SCAN"}}, "atoms_in_HSE06": {"bonds_and_near_distances_that_change_most_Å_from_+2_to_+1": ["N8–Zr1 2.906 → 3.058", "N4–N6 3.560 → 3.437", "N7–N4 3.571 → 3.449", "N4–Zr1 2.081 → 1.972", "N4–N5 3.350 → 3.256", "N1–Zr1 2.022 → 2.061", "N4–Al1 1.883 → 1.844", "N4–Al2 1.885 → 1.846", "N2–Zr1 2.023 → 2.054"], "shortest_distances_between_a_vacancy's_neighbours_Å": ["N–N 3.35 → 3.26 (3.07 in the perfect crystal)", "N–N 3.48 → 3.49 (3.07 in the perfect crystal)", "N–N 3.48 → 3.50 (3.07 in the perfect crystal)", "N–N 3.56 → 3.44 (3.11 in the perfect crystal)", "N–N 3.57 → 3.45 (3.11 in the perfect crystal)", "N–N 3.54 → 3.55 (3.11 in the perfect crystal)"], "columns": "atom | place at x = 0, in Å from the defect's middle | move to x = 1, in Å | moments at x = 0 and 1, in μB | Bader charges likewise", "nearest_atoms": ["Zr1 | -0.77 0.44 -1.29 | 0.01 -0.01 0.12 | 0.04 0.01 | 2.37 2.34", "N1 | 0.92 -0.53 -1.84 | 0.01 -0.01 -0.01 | 0.04 0.02 | -2.24 -2.29", "N2 | -2.46 -0.52 -1.84 | 0.01 0.00 0.01 | 0.00 0.00 | -2.25 -2.28", "N3 | -0.79 2.39 -1.84 | 0.00 -0.01 0.01 | 0.00 0.00 | -2.25 -2.28", "N4 | -1.02 0.59 0.77 | 0.13 -0.08 0.03 | 0.69 0.10 | -1.59 -2.05", "N5 | 0.76 -0.44 3.42 | 0.01 -0.01 0.02 | -0.69 0.70 | -1.75 -1.78", "N6 | 2.53 0.58 0.61 | 0.01 0.00 -0.01 | 0.73 0.72 | -1.74 -1.76", "N7 | 0.77 -2.49 0.60 | 0.00 -0.01 -0.01 | 0.73 0.73 | -1.74 -1.75", "N8 | -0.78 0.45 -4.19 | 0.00 0.00 -0.03 | 0.00 0.00 | -2.47 -2.48", "Al1 | -2.44 -0.49 1.37 | 0.07 0.05 -0.03 | 0.03 0.01 | 2.48 2.48", "Al2 | -0.80 2.37 1.37 | -0.01 -0.09 -0.04 | 0.03 0.01 | 2.48 2.48"]}, "host_crystal": {"primitive_cell_Å": ["3.1071 0.0000 0.0000", "-1.5536 2.6908 0.0000", "0.0000 0.0000 4.9789"], "supercell_matrix": [[-4, 0, 0], [1, -2, 2], [2, 5, 0]], "nearest_image_Å": 12.4, "means_over_directions_in_r²SCAN": {"optical_permittivity": 4.24, "static_permittivity": 8.23, "mean_longitudinal_optical_phonon_meV": 113}, "masses_of_one_band_and_valley_in_HSE06": {"electron": {"density_of_states": 0.3, "harmonic_mean": 0.3}, "hole": {"density_of_states": 1.6, "harmonic_mean": 0.64}}}, "notes_on_the_results": {"notes_with_values_in_HSE06_unless_they_name_another_method": ["In the search for starts Zr_Al–v_Al(+2) had another spin within 0.1 eV, so its spin is undecided.", "Zr_Al–v_Al(+2) has opposed moments, and may be a broken-symmetry stand-in for its true spin state.", "In the search for starts Zr_Al–v_Al(+1) had another spin within 0.1 eV, so its spin is undecided.", "In the search for starts this pair at +2 lay above its separated parts at every Fermi level, so there it isn't bound, and would last only while they can't move.", "When the lowest Zr_Al–v_Al(+1) was given a hole, it relaxed to a state 0.12 eV above the lowest Zr_Al–v_Al(+2).", "In HSE06, DD-r²SCAN, HISS and r²SCAN the carrier couldn't be followed, since in HSE06 another atom's moment also reverses between the two states, so there are no curves.", "In r²SCAN the level lies outside the gap, so one of the two charges would give up its carrier to a band."]}, "run_times": ["HSE06 relaxation and search for lower electronic states in our DFT code, 4 runs (159 atoms): 22 to 32 s each on one H100.", "HSE06 in our DFT code: both charges' relaxations, the points of both curves, and the searches for lower electronic states (159 atoms): 156 s on one H100.", "HSE06 relaxation of the perfect supercell, and band edges in the primitive cell, in our DFT code (160 atoms): 16 s on one H200.", "HSE06 electron–phonon couplings with the band edges in our DFT code (159 atoms): 57 s on one H100.", "DD-r²SCAN in our DFT code: both charges' relaxations, the points of both curves, and the searches for lower electronic states (159 atoms): 187 s on one H100.", "DD-r²SCAN relaxation of the perfect supercell, and band edges in the primitive cell, in our DFT code (160 atoms): 17 s on one H200.", "HISS in our DFT code: both charges' relaxations, the points of both curves, and the searches for lower electronic states (159 atoms): 204 s on one H100.", "HISS relaxation of the perfect supercell, and band edges in the primitive cell, in our DFT code (160 atoms): 34 s on one H200.", "r²SCAN in our DFT code: both charges' relaxations, the points of both curves, and the searches for lower electronic states (159 atoms): 731 s on 32 vCPUs (AMD EPYC 9755).", "r²SCAN relaxation of the perfect supercell, and band edges in the primitive cell, in our DFT code (160 atoms): 12 s on one H200."]}